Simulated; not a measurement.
{"material": "OsSi", "structure_type": "CsCl type", "space_group": "Pm-3m (221)", "method": "Plane-wave PAW DFT, on a perfect, fully ordered crystal. r²SCAN, PBEsol and RPBE each relaxed it at 0 K within its space group, and searched its primitive cell for a lower electronic or magnetic state. Each keeps its own lattice. The main method is r²SCAN, whose lattice and moments any further method takes, with no such search. Spin–orbit coupling is left out unless it's named. Each film or square line is a flawless single crystal at 295 K, with the bulk's bands, and with walls that are assumed to scatter every electron diffusely. Grain boundaries, liners, surface states and confinement are left out, so the narrowest widths only show that model's limit. It's solved in the relaxation-time approximation, in which each state takes the transport time of the nearest patch of the Fermi surface in the bulk's full Boltzmann solution for scattering by phonons. A mean is over 192 evenly spread orientations, as for long grains in series.", "lab_check": "This model passed its lab check on elemental metals' films. With diffuse faces the main method differed from 16 measured rises in resistivity of thin single-crystal films, of 6 elemental metals and nearly all from one laboratory, by 39% on average (12 too low), where our limit for passing is 50%, and gave about half of the one magnet's. It differed from 12 less certain values by a factor of 1.5 on average. An earlier study of this model missed a stricter limit on more films. Lines are unchecked. No compound has a firm check.", "conventional_cell_by_method": {"r²SCAN": {"a_A": 2.9359}, "PBEsol": {"a_A": 2.9343}, "RPBE": {"a_A": 2.9697}}, "primitive_cell_in_r²SCAN": {"vectors_A": [[2.9359, 0.0, 0.0], [0.0, 2.9359, 0.0], [0.0, 0.0, 2.9359]], "fractional_sites": [["Si", 0.5, 0.5, 0.5], ["Os", 0.0, 0.0, 0.0]]}, "largest_difference_from_a_fuller_solution_on_the_Cartesian_axes_at_5_to_20_nm_percent": {"r²SCAN": 0.6, "PBEsol": 0.5, "RPBE": 0.4, "r²SCAN with spin–orbit coupling": 0.4}, "widths_nm": [2, 3, 4, 5, 7, 10, 15, 20, 30, 50], "mean_resistivity_uohm_cm": {"r²SCAN": {"bulk": 4.51, "film": [35.7, 26.8, 22.1, 19.1, 15.5, 12.6, 10.1, 8.83, 7.44, 6.27], "line": [84.6, 58.6, 45.4, 37.5, 28.3, 21.4, 15.9, 13.1, 10.2, 7.9]}, "PBEsol": {"bulk": 4.23, "film": [34.4, 25.8, 21.2, 18.3, 14.8, 12.0, 9.68, 8.42, 7.08, 5.94], "line": [82.1, 56.7, 44.0, 36.3, 27.4, 20.6, 15.3, 12.5, 9.78, 7.52]}, "RPBE": {"bulk": 4.9, "film": [35.2, 26.6, 22.0, 19.0, 15.5, 12.7, 10.3, 9.03, 7.69, 6.55], "line": [81.4, 56.5, 44.0, 36.4, 27.6, 21.0, 15.7, 13.0, 10.3, 8.1]}, "r²SCAN with spin–orbit coupling": {"bulk": 6.69, "film": [46.4, 35.1, 29.1, 25.3, 20.7, 17.0, 13.9, 12.2, 10.4, 8.94], "line": [111.0, 76.9, 59.9, 49.6, 37.7, 28.7, 21.5, 17.9, 14.2, 11.1]}}, "least_and_most_of_the_orientations_tried_in_r²SCAN_uohm_cm": {"film": {"5 nm": [13.2, 23.7], "10 nm": [9.21, 15.3], "20 nm": [6.96, 10.4]}, "line": {"5 nm": [24.4, 41.9], "10 nm": [14.6, 23.7], "20 nm": [9.55, 14.3]}}, "by_top_face_in_r²SCAN_uohm_cm": {"(001), with the current along [100]": {"film": {"5 nm": 13.2, "10 nm": 9.21, "20 nm": 6.96}, "line": {"5 nm": 24.4, "10 nm": 14.6, "20 nm": 9.55}}, "(001), with the current at right angles to [100]": {"film": {"5 nm": 13.2, "10 nm": 9.21, "20 nm": 6.96}, "line": {"5 nm": 24.4, "10 nm": 14.6, "20 nm": 9.55}}, "(110), with the current along [001]": {"film": {"5 nm": 13.7, "10 nm": 9.49, "20 nm": 7.09}, "line": {"5 nm": 24.5, "10 nm": 14.6, "20 nm": 9.57}}, "(110), with the current at right angles to [001]": {"film": {"5 nm": 23.7, "10 nm": 15.3, "20 nm": 10.4}, "line": {"5 nm": 39.2, "10 nm": 22.3, "20 nm": 13.6}}, "(111), with the current along [10-1]": {"film": {"5 nm": 22.5, "10 nm": 14.5, "20 nm": 9.92}, "line": {"5 nm": 39.4, "10 nm": 22.4, "20 nm": 13.7}}, "(111), with the current at right angles to [10-1]": {"film": {"5 nm": 22.5, "10 nm": 14.5, "20 nm": 9.92}, "line": {"5 nm": 39.1, "10 nm": 22.2, "20 nm": 13.5}}}, "mean_resistivity_of_a_10_nm_line": {"range_across_methods_as_percent_of_their_mean": 35.0, "over_copper's_in_the_same_functional": {"r²SCAN": 2.63, "PBEsol": 2.57, "RPBE": 2.42, "r²SCAN with spin–orbit coupling": 3.53}}, "mean_resistivity_of_a_5_nm_line": {"range_across_methods_as_percent_of_their_mean": 33.0, "over_copper's_in_the_same_functional": {"r²SCAN": 2.58, "PBEsol": 2.53, "RPBE": 2.36, "r²SCAN with spin–orbit coupling": 3.42}}, "run_times": ["r²SCAN relaxation of the crystal, with a search for lower electronic states, in the DFT code (2 atoms): 19 s on 16 vCPUs (AMD EPYC).", "PBEsol relaxation of the crystal, with a search for lower electronic states, in the DFT code (2 atoms): 12 s on 32 vCPUs (AMD EPYC).", "RPBE relaxation of the crystal, with a search for lower electronic states, in the DFT code (2 atoms): 17 s on 32 vCPUs (AMD EPYC).", "r²SCAN phonons and phonon-limited resistivity, in the DFT code (2 atoms): 122 s on 32 vCPUs (AMD EPYC).", "PBEsol phonons and phonon-limited resistivity, in the DFT code (2 atoms): 89 s on 32 vCPUs (AMD EPYC).", "RPBE phonons and phonon-limited resistivity, in the DFT code (2 atoms): 145 s on 32 vCPUs (AMD EPYC).", "r²SCAN with spin–orbit coupling phonons and phonon-limited resistivity, in the DFT code (2 atoms): 445 s on 32 vCPUs (AMD EPYC)."]}